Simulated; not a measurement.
{"formula": "LiSrCoF6", "space_group": "P2_1/c", "property": "magnetic ordering temperature, exchange couplings and magnons", "method": {"name": "r²SCAN+U (U = 2.3 eV on Co) fit to collinear orders' energies, with a classical Monte Carlo", "program": "The DFT code and UppASD 6.0.2", "known_error": "On oxides and fluorides with a U it was mostly too low, and came within a quarter of the measured ordering temperature for 7 of 9 in our first test but only 1 of 11 in a second, where it gave 0.1 to 2 times the measured one, and it was far too high for a ferromagnetic iodide."}, "notes": ["These values belong to the calculated collinear order, which may well not be the real one, and another order would have others.", "The couplings are from the energies of collinear orders, with the relaxed crystal held. 26 runs were made, in cells of up to 72 atoms. The k-meshes have 12 to 24 points.", "The magnons are from linear spin-wave theory without anisotropy.", "The Curie–Weiss temperature is much rougher than an ordering temperature, and can have the wrong sign where couplings compete.", "A coupling's neighbours are the number of such pairs that an atom of its first site has, on average.", "With the same couplings, quantum spins S would have mean-field and Curie–Weiss temperatures (S + 1)/S times as large as these classical ones.", "With a U the couplings and magnons may still be too strong. Classical spins order too low, which can hide that in the temperature.", "The remaining notes are on the crystal's structure and ground state.", "In our tests on five chlorides and bromides, the gap in r²SCAN with a U was up to 1.5 eV too narrow. We have tested no fluoride, whose gap may be several eV too narrow.", "r²SCAN+U can choose the wrong magnetic order, or give one to a crystal that really has none."], "caution": "The crystal's structure or ground state is in some doubt; see the notes after the results.", "structure": {"cell": {"a": 5.317, "b": 8.605, "c": 10.236, "beta": 93.13}, "sites": [["Li", "4e", 0.2085, 0.0793, 0.2525], ["Sr", "4e", 0.2514, 0.7, 0.501], ["Co", "4e", 0.2934, 0.0825, 0.7415], ["F", "4e", 0.0228, 0.0443, 0.863], ["F", "4e", 0.1127, 0.2334, 0.6364], ["F", "4e", 0.1376, 0.5833, 0.1529], ["F", "4e", 0.3842, 0.2439, 0.3476], ["F", "4e", 0.4081, 0.5965, 0.8547], ["F", "4e", 0.5137, 0.5358, 0.3646]], "relaxed_in": "r²SCAN+U (U = 2.3 eV on Co)", "starting_structure": "a measured one from the Crystallography Open Database"}, "values": {"neel_temperature_K": 1.7, "mean_field_temperature_K": 2.3, "curie_weiss_temperature_K": -1.2, "model_keeps_the_order": true, "magnon_bandwidth_meV": 0.36, "fastest_magnon_speed_km_per_s": 0.14, "slowest_magnon_speed_km_per_s": 0.09, "mean_spins_with_what_they_induce_μB": {"Co": 4.0}, "chief_couplings": [{"pair": "Co–Co", "distance_Å": 4.83, "neighbours": 2, "spins": "parallel", "J_meV": 0.05}, {"pair": "Co–Co", "distance_Å": 5.32, "neighbours": 2, "spins": "opposed", "J_meV": -0.1}, {"pair": "Co–Co", "distance_Å": 5.32, "neighbours": 2, "spins": "opposed", "J_meV": -0.06}, {"pair": "Co–Co", "distance_Å": 5.7, "neighbours": 1, "spins": "parallel", "J_meV": 0.0}, {"pair": "Co–Co", "distance_Å": 5.79, "neighbours": 1, "spins": "parallel", "J_meV": 0.01}, {"pair": "Co–Co", "distance_Å": 5.87, "neighbours": 2, "spins": "parallel", "J_meV": 0.01}, {"pair": "Co–Co", "distance_Å": 5.87, "neighbours": 1, "spins": "opposed", "J_meV": 0.0}, {"pair": "Co–Co", "distance_Å": 6.45, "neighbours": 1, "spins": "opposed", "J_meV": -0.06}, {"pair": "Co–Co", "distance_Å": 7.68, "neighbours": 2, "spins": "parallel", "J_meV": 0.0}, {"pair": "Co–Co", "distance_Å": 7.73, "neighbours": 2, "spins": "opposed", "J_meV": -0.03}, {"pair": "Co–Co", "distance_Å": 8.61, "neighbours": 2, "spins": "parallel", "J_meV": 0.0}]}, "ground_state": {"method": "r²SCAN+U", "program": "dft", "energy_above_hull_meV_per_atom": 0, "magnetic_order": "antiferromagnetic", "kind_of_order_is_decided_in_this_method": false}, "notes_on_the_results": {"notes": ["They are fitted to E = −Σ J e·e over pairs of unit vectors, so a positive J favours parallel spins. There are 15 couplings, out to 9.2 Å, which take in those of longer bonds. Of the couplings, 4 are too small to tell from none, and taken as none. The fit has no separate term for 3 bonds within that reach, the shortest at 8.11 Å, so their couplings are either missing or taken in by others. The fit misses the energies by 0.00 meV per spin, where those energies span 0.45 meV per spin.", "All of one atom's couplings add up to: Co +0.59 meV. In such a sum each counts as positive where it favours this order. In the model, parallel spins lie 0.45 meV per spin above this order, with the structure held.", "In the model this order is stable against every small turn, so no spiral, canting or other order lies lower.", "The remaining notes are on the crystal's structure and ground state.", "The magnetic order is undecided, since the lowest states are too close to rank with confidence."]}, "run_times": {"this_property": ["r²SCAN+U single point, 26 runs (spin-polarised): from 16 s (36 atoms, 24 k-points) to 58 s (72 atoms, 18 k-points) on 16 vCPUs (AMD EPYC), summing to 13 min.", "UppASD, classical Heisenberg Monte Carlo temperature scan with the model's ground state and spin waves (8 spins and 72 couplings per cell, supercells of some thousands of spins): 28 s on 16 vCPUs (Intel Xeon).", "Together these used 3.7 vCPU-hours."]}}